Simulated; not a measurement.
{"formula": "Cu2CdSiTe2Se2", "space_group": "Fmm2", "property": "point defect", "of": {"defect": "In on Cd's site"}, "method": {"name": "DD-RSH-CAM supercell at one k-point, with the atoms held where r²SCAN+rVV10 left them after a search in PBEsol, and corrected for its size", "program": "VASP 6.6.1, with our DFT code for the band gap and the permittivities, our DFT code for the step to the valence-band top, and pydefect 0.10.1 for the correction", "known_error": "Seventeen donors' levels were 0.19 eV from measured ones on average, but the six deeper than 0.1 eV were 0.4 off and the worst 1.7. Any check of this hybrid's levels against measurement, here or in the notes, used r²SCAN's step from the supercell's highest filled level to the valence-band top. None was repeated with the hybrid's own step, which is used here. That step is calculated in our DFT code, and is taken to be the same in VASP."}, "notes": ["Charges from +1 to −1 were calculated, in a supercell of 48 atoms whose images lie 11.0 Å apart. There, at one mean-value k-point, away from Γ, VASP relaxed nine defect structures with PBEsol, and then, with r²SCAN+rVV10, the best at each charge that the defect held. A relaxation stops, often at its first step in the second functional, once it is predicted to gain under 4 meV more in the first or 8 meV in the second, and that gain is counted. One that runs out of steps may have up to 50 meV left. The size correction (after Kumagai and Oba) uses a static permittivity of 11.5 to 12.5 by axis.", "Only the nearest neighbours are listed, so longer bonds may be left out.", "The remaining notes are on the crystal's structure and ground state.", "r²SCAN+rVV10 puts Cu's and Ag's filled d levels too high, so such a compound's gap is typically 0.6 to 1.1 eV too narrow, and can close."], "caution": "Some of these results are doubtful; see the notes after them.", "structure": {"cell": {"a": 8.347, "b": 8.419, "c": 11.27}, "sites": [["Cu", "8b", 0.25, 0.25, 0], ["Cd", "4a", 0, 0, 0.2271], ["Si", "4a", 0, 0, 0.7296], ["Te", "8c", 0, 0.2308, 0.8715], ["Se", "8d", 0.2215, 0, 0.6047]], "relaxed_in": "r²SCAN+rVV10", "starting_structure": "a calculated one from the Open Quantum Materials Database"}, "values": {"host_band_gap_eV": 1.46, "stable_charges": [1, 0, -1], "transition_levels": [{"charges": "+1/0", "above_valence_band_eV": 1.17, "below_conduction_band_eV": 0.28}, {"charges": "0/-1", "above_valence_band_eV": 1.21, "below_conduction_band_eV": 0.24}]}, "ground_state": {"method": "r²SCAN+rVV10", "program": "our DFT code", "energy_above_hull_meV_per_atom": 32, "magnetic_order": "none"}, "notes_on_the_results": {"notes": ["VASP then ran DD-RSH-CAM on three of the defect's structures and on the perfect cell, with the atoms held. Those are the states that were stable in r²SCAN or might become so, and the hybrid hasn't tested any other charge. The valence-band top is the perfect cell's highest level, moved by DD-RSH-CAM's own step from its k-point to the true top, and the gap of 1.5 eV is DD-RSH-CAM's by our DFT code. These values leave out spin–orbit coupling, which narrows the ground state's gap by 0.09 eV. The step from the perfect cell's highest filled level to the valence-band top is 0.26 eV, by two DD-RSH-CAM runs in our DFT code on r²SCAN+rVV10's structures: the perfect supercell at its one k-point, and the crystal's own cell on a k-mesh. Having only one k-point shifts that level, usually downwards through the exact exchange, and counting the step from it cancels that error. DD-RSH-CAM's share of exact exchange falls from 100% at short range to 10% at long range, which is the inverse of the crystal's electronic permittivity, and is half way between at 0.4 Å. In our tests DD-RSH-CAM gives Cu₂O its measured gap, but makes those of CuCl, CuBr and CuI 0.5 to 0.8 eV too wide.", "As the Fermi level rises through the gap, the defect's charge goes from +1 to 0, then −1. (+1/0) lies 1.17 eV above the valence-band top and 0.28 eV below the conduction-band bottom. (0/−1) lies 1.21 eV above the valence-band top and 0.24 eV below the conduction-band bottom.", "Counting from the valence-band top, the study from r²SCAN+rVV10's energies, in HSE06's gap of 1.2 eV, has (+1/0) at 1.03 eV; (0/−1) at 1.13 eV. That puts (+1/0) 0.15 eV and (0/−1) 0.06 eV below HSE06's conduction-band bottom.", "At a charge of +1, it has 2 Se at 2.68 Å and 2 Te at 2.77 Å, where Cd had 2 Se at 2.70 Å and 2 Te at 2.79 Å. At a charge of 0, with one unpaired electron and 38% of the atoms' spin on one In, it has 2 Se at 2.78 Å and 2 Te at 2.90 Å, where Cd had 2 Se at 2.70 Å and 2 Te at 2.79 Å, and lies 0.3 Å off the site. At a charge of −1, it has 2 Se at 2.91 Å, 3 Te at 3.11 to 3.71 Å and 3 Cu at 3.33 to 3.50 Å, where Cd had 2 Se at 2.70 Å and 2 Te at 2.79 Å, and lies 0.8 Å off the site.", "The charge 0 is stable by only 0.02 eV, which is within this method's error, so it may not be stable at all."]}, "run_times": {"this_property": ["Our DFT code, r²SCAN DFPT permittivity and Born charges with their ground state (8 atoms, 200 k-points, further k-points of its own for the field's response): 70 s on 16 vCPUs (AMD EPYC).", "Our DFT code, RPA@r²SCAN dielectric matrix at one q-point with its ground state (8 atoms, 4 k-points, 826 empty bands, 150 eV screening cutoff): 30 s on 16 vCPUs (AMD EPYC).", "Our DFT code, DD-RSH-CAM single point (8 atoms, 75 k-points): 50 s on 16 vCPUs (AMD EPYC).", "Our DFT code, DD-RSH-CAM's screened stand-in single point with band energies (8 atoms, 75 k-points, bands at 1 k-point): 92 s on 16 vCPUs (AMD EPYC).", "Our DFT code, r²SCAN single point, 2 runs (8 atoms): 12 s (4×4×4 k-mesh) and 23 s (200 k-points) on 4 vCPUs (AMD EPYC).", "Our DFT code, r²SCAN single point with band energies, 4 runs (8 atoms): from 16 s (5×5×5 k-mesh, bands at 4 k-points) to 46 s (128 k-points, bands at 110 k-points) on 4 vCPUs (AMD EPYC), summing to 99 s.", "Our DFT code, HSE06 single point with band energies (8 atoms, 75 k-points, bands at 1 k-point): 63 s on 16 vCPUs (AMD EPYC).", "Our DFT code, r²SCAN DFPT Γ-point phonons, permittivity and Born charges with their ground state (8 atoms, 200 k-points, further k-points of its own for the field's response): 97 s on 16 vCPUs (AMD EPYC).", "pydefect, finite-size charge corrections, 10 runs: 1 to 2 s each on 4 vCPUs (AMD EPYC), summing to 19 s.", "Our DFT code, DD-RSH-CAM single point of the perfect supercell for the step to the valence-band top (48 atoms, 1 k-point): 15 s on 16 vCPUs (Intel Xeon).", "Our DFT code, DD-RSH-CAM single point with band edges for the step to the valence-band top (8 atoms, 125 k-points): 37 s on 16 vCPUs (Intel Xeon).", "Its runs, timed or not, include those on the perfect crystal, and the semilocal search for the defect's structures."]}}